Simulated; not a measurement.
{"formula": "TiGa3", "space_group": "I4/mmm", "property": "plasma frequency and Fermi velocity", "method": {"name": "r²SCAN", "program": "The DFT code and BoltzTraP2 26.3.1", "known_error": "In our tests on 28 metals, its plasma frequencies missed the measured ones by 13% in the median and were mostly too high, most of all in the magnets Fe and FeSn, at 1.7 and 2.6 times the measured."}, "notes": ["BoltzTraP2 interpolated the bands from 161 irreducible k-points. The sums over the Fermi surface are at 300 K, without spin–orbit coupling. The plasma frequency is Drude's, unscreened. All electrons are taken to have one mean free path λ, which isn't calculated. Correlations that make electrons heavier are left out.", "The remaining notes are on the crystal's structure and ground state.", "A crystal with this formula and space group has been made, but this one began from another, predicted structure, and needn't have the same arrangement of atoms."], "values": {"plasma_frequency_eV": 4.27, "rms_fermi_velocity_1e5_m_per_s": 6.37, "resistivity_times_mean_free_path_1e-16_ohm_m2": 18.5, "lowest_plasma_frequency_eV": 3.14, "highest_plasma_frequency_eV": 4.74, "resistivity_times_mean_free_path_along_best_axis_1e-16_ohm_m2": 15.3, "resistivity_times_mean_free_path_along_worst_axis_1e-16_ohm_m2": 31.8}, "structure": {"cell": {"a": 3.82, "c": 16.843}, "sites": [["Ti", "4e", 0, 0, 0.1189], ["Ga", "4c", 0, 0.5, 0], ["Ga", "4d", 0, 0.5, 0.25], ["Ga", "4e", 0, 0, 0.3768]], "relaxed_in": "r²SCAN", "starting_structure": "a guess, made by putting other elements into another crystal's structure, and relaxing or resizing it with learned potentials"}, "ground_state": {"method": "r²SCAN", "program": "dft", "energy_above_hull_meV_per_atom": 5, "magnetic_order": "none"}, "notes_on_the_results": {"notes": ["The plasma frequency is 4.74 eV in the ab plane and 3.14 along c, with a root mean square of 4.27. On their own k-mesh, these sums have 0.26 states per eV and atom at the Fermi level.", "The resistivity times λ is 15.3 × 10⁻¹⁶ Ω m² in the ab plane and 31.8 along c, with a harmonic mean of 18.5.", "The remaining notes are on the crystal's structure and ground state.", "The crystal lies 5 meV per atom above another structure of this formula, a measured one (COD 1533859) in space group I4/mmm too but with its atoms arranged differently."]}, "run_times": {"this_property": ["r²SCAN single point with band energies, 2 runs (8 atoms, 400 k-points): 6 s (bands at 65 k-points) and 9 s (bands at 161 k-points) on 4 vCPUs (AMD EPYC).", "r²SCAN single point with band energies (8 atoms, 400 k-points, bands at 320 k-points): 11 s on 16 vCPUs (Intel Xeon).", "BoltzTraP2, band interpolation and Boltzmann transport, 2 runs (8 atoms, 4 bands): 8 s (161 irreducible k-points) and 9 s (65 irreducible k-points) on 4 vCPUs (Intel Xeon).", "Together these used 5.1 vCPU-minutes."]}}